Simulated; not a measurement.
{"step": "N2H4* → NH2NH* + H*", "face": "Mo(111)", "about": "Part of a network of reactions for the thermal atomic layer deposition of Mo on itself. The slab was cut from the crystal at rev-vdW-DF2's lattice (a = 3.149 Å), and is 9.7 Å thick, with its lowest 50% of atoms held. In rev-vdW-DF2 its surface energy is 8% above that of the lowest face that was tried, (110). In rev-vdW-DF2's tests of this slab with Cl, CO and an adatom, a finer k-mesh than the energies' moved an energy of adsorption by up to 0.03 eV (1.5%), a wider cell (where the site was the same) by 0.010 eV (0.6%), and more held layers by 0.06 eV (3.7%), where the percentages are of those energies' mean size.", "method": "Plane-wave PAW DFT in our DFT code. rev-vdW-DF2 made the structures and vibrations, from starts that learned potentials proposed, and r²SCAN+rVV10, optB88-vdW and RPBE are single points on those structures. optB88-vdW is close kin to rev-vdW-DF2, so their agreement shows little, and RPBE has no dispersion, so it binds large fragments too weakly. A star marks what is adsorbed. Each fragment is alone in its cell on a clean face, where a film that grows is crowded and rough. Energies are electronic, with no zero-point energy unless they say so. The slab is Mo84, with its lowest 42 atoms held, in a cell of 1.20 nm² by 25 Å, with a dipole correction. Its k-mesh is 2×2 shifted for structures and 3×3 shifted for energies, which are extrapolated from a Gaussian smearing of 0.2 eV. Each energy had a search for lower electronic states. rev-vdW-DF2's also tested for a magnet, and the other methods have spin only where it found one. Wavenumbers are with the slab held still, so by the reduced mass the stretch of a bond to one of its atoms is too low, by up to about half where that atom is much the lighter. Reactants and products are each at their lowest found, and apart, from runs that aren't among those timed here. Free molecules and solids were relaxed in rev-vdW-DF2 too, in cells and meshes of their own, and each method has one cutoff for them and the slab. Atoms count as bonded within 1.22 times the sum of their covalent radii plus 0.1 Å, and hollows of different stacking aren't told apart.", "search": "The learned potential PET-MAD began 18 scans and 40 guesses with the bonds half made, and refined the lowest, which it also tried at 24 other places. Another learned potential climbed from 32 copies of the lowest tops. DFT tried 3 of the lowest paths, and a lower one may exist. Moves between sites and conformers are taken to be faster than the step. One calculator jumped between all these structures, which is the likely cause of any warning on its trajectory's energy.", "known_errors": ["Against 15 barriers of small molecules on Ru, Rh, Ir and NiAl, derived from measurements (three are those of functionals that match molecular beams, one of them RPBE), the mean absolute error was 0.41 eV (46% of the mean size) in rev-vdW-DF2, 0.50 (55%) in r²SCAN+rVV10, 0.35 (39%) in optB88-vdW and 0.16 (18%) in RPBE. On average rev-vdW-DF2 put the 7 from the gas 0.56 eV (77%) too low, the 5 splittings on the surface 0.29 eV (31%) too low and the 3 recombinations 0.28 eV (22%) too high. In rev-vdW-DF2, 29 differences between them of over 0.2 eV (0.87 on average) were 58% off, and 86% had the right sign. So rev-vdW-DF2 missed our pass mark (0.2 eV and 25%, with differences under 50% off and 85% right in sign). RPBE met it. Trends between faces are barely tested. No measured case had a halogen, a precursor or a large ligand, or was on Mo or a silicide.", "A random 162 steps were searched again on PET-MAD alone, about three times as hard and from another seed. In rev-vdW-DF2 its top was over 0.1 eV lower (about 14% of a typical barrier) in 24, and that much higher in 11. Only 10 of the lower ones were converged saddles that lead to the products, and those were at most 0.5 eV lower.", "As a test of the program alone, VASP made r²SCAN+rVV10 single points on the same structures for 1099 steps of smaller fragments without spin. Its barriers differed from our DFT code's by a mean 0.004 eV (0.6% of their mean size), and by at most 0.03."], "outcome": "The top is a saddle that was converged on DFT's forces, with a negative curvature along its mode. DFT relaxations from its two sides gave the structures before and after it. Those could stop at 0.05 eV/Å, so either may be a shelf and no true minimum.", "top_above_the_reactants_eV": {"rev-vdW-DF2": 0.46, "r²SCAN+rVV10": 0.47, "optB88-vdW": 0.5, "RPBE": 0.57, "range": "0.11 eV, 22% of their mean size (0.04 eV without RPBE)"}, "top_above_the_free_molecule_eV": {"rev-vdW-DF2": -1.01, "r²SCAN+rVV10": -1.14, "optB88-vdW": -0.96, "RPBE": -0.12, "range": "1.02 eV, 126% of their mean size (0.18 eV without RPBE)", "signs": "agree"}, "reaction_energy_eV": {"rev-vdW-DF2": -1.15, "r²SCAN+rVV10": -1.28, "optB88-vdW": -1.17, "RPBE": -1.06, "range": "0.22 eV, 19% of their mean size (0.13 eV without RPBE)", "signs": "agree"}, "rates": {"about": "By transition-state theory, at kT/h over the highest in free energy of the top and the two sides, with no tunnelling, diffusion or count of equivalent paths. Where two fragments meet, a constant is per site, and is to be multiplied by both coverages. The adsorbate's atoms vibrate harmonically on a rigid slab, with imaginary modes and those under 50 cm⁻¹ raised to that, which understates the entropy of what is loosely bound.", "°C": [200, 300, 400], "forward": {"rev-vdW-DF2_zero_point_change_to_the_top_eV": -0.18, "rev-vdW-DF2_prefactor_over_the_top_at_300_°C_per_s": "4.3e+12", "log10_rate_constant_per_s": {"rev-vdW-DF2": [9.6, 10.2, 10.6], "r²SCAN+rVV10": [9.5, 10.1, 10.5], "optB88-vdW": [9.2, 9.9, 10.3], "RPBE": [8.4, 9.2, 9.7], "range": [1.2, 1.0, 0.9], "range_without_RPBE": [0.4, 0.3, 0.3]}}, "backward": {"rev-vdW-DF2_zero_point_change_to_the_top_eV": -0.02, "rev-vdW-DF2_prefactor_over_the_top_at_300_°C_per_s": "6.9e+12", "log10_rate_constant_per_s": {"rev-vdW-DF2": [-4.1, -1.1, 1.0], "r²SCAN+rVV10": [-5.6, -2.3, 0.0], "optB88-vdW": [-4.7, -1.6, 0.6], "RPBE": [-4.3, -1.3, 0.8], "range": [1.5, 1.2, 1.0], "range_without_RPBE": [1.5, 1.2, 1.0]}}, "from_the_gas": {"about": "Of an ideal gas that is trapped at every collision, and then either leaves or takes this step, on 15 sites a nm².", "collisions_per_site_and_s_at_10_Pa": [14000.0, 13000.0, 12000.0], "log10_chance_per_collision": {"rev-vdW-DF2": [0.0, 0.0, 0.0], "r²SCAN+rVV10": [0.0, 0.0, 0.0], "optB88-vdW": [0.0, 0.0, 0.0], "RPBE": [-1.7, -2.1, -2.3], "range": [1.7, 2.1, 2.3], "range_without_RPBE": [0.0, 0.0, 0.0]}}}, "in_rev-vdW-DF2": {"apart": {"N2H4*": "N to 1 Mo (×2)", "H*": "H to 2 Mo", "NH2NH*": "N to 2 Mo; N to 1 Mo"}, "along_the_path": {"before": {"eV_against_the_top_on_the_structures_mesh": -0.44, "parting_N4–H5_Å": 1.03, "bonded": "N to 1 Mo (×2)"}, "top": {"eV_against_the_top_on_the_structures_mesh": 0.0, "parting_N4–H5_Å": 1.32, "bonded": "N to 1 Mo; N to 2 Mo; H to 1 Mo"}, "after": {"eV_against_the_top_on_the_structures_mesh": -1.43, "parting_N4–H5_Å": 2.79, "bonded": "N to 1 Mo; N to 2 Mo; H to 3 Mo"}}, "at_the_top": {"bonds_to_the_slab_Å": {"N1–Mo(s)": [2.36], "N4–Mo(s)": [2.3, 2.41], "H5–Mo(s)": [1.92]}, "own_bonds_Å": {"N1–H2": 1.03, "N1–H3": 1.03, "N1–N4": 1.47, "N4–H5": 1.32, "N4–H6": 1.03}, "bader_charge_e": -0.36, "bader_charges_e": {"N1": -0.75, "H2": 0.38, "H3": 0.36, "N4": -0.75, "H5": 0.03, "H6": 0.36}, "work_function_eV": {"clean": 4.27, "with_it": 3.57}, "d_band_centre_of_the_bonded_atoms_when_clean_eV": -0.13, "largest_move_of_a_slab_atom_Å": 0.09, "wavenumbers_cm-1": "1247i 123 192 247 288 365 479 730 810 904 1053 1171 1290 1493 1516 3188 3274 3338", "structure_Å": "N1 0.00 0.00 1.82; H2 0.93 -0.45 1.76; H3 -0.14 0.38 2.77; N4 -1.00 -1.03 1.53; H5 -2.08 -0.36 1.15; H6 -1.41 -1.39 2.40; Mo(s) 0.22 1.56 0.07; Mo(s) -1.57 -0.33 -0.71; Mo(s) -0.61 -2.75 0.05"}}, "notes": ["No barrier was sought between the gas and its adsorbed state."], "run_times": ["a search for a fragment's poses with the learned potential PET-MAD (90 atoms): 214 s on 16 vCPUs (Intel Xeon).", "a search for a step's saddles with the learned potential PET-MAD (90 atoms): 1,033 s on 16 vCPUs (AMD EPYC).", "rev-vdW-DF2 search for a saddle and its ends in our DFT code, with the learned potential PET-MAD choosing the steps (90 atoms): 1,711 s on 16 vCPUs (Intel Xeon).", "rev-vdW-DF2 relaxation of a slab in our DFT code (84 atoms): 71 s on 16 vCPUs (Intel Xeon).", "rev-vdW-DF2 single point on a slab in our DFT code, with a search for lower electronic states, 3 runs (84 to 90 atoms): 55 to 929 s each on 16 vCPUs (AMD EPYC, Intel Xeon).", "r²SCAN+rVV10 single point on a slab in our DFT code, with a search for lower electronic states, 2 runs (84 to 90 atoms): 183 to 270 s each on 16 vCPUs (AMD EPYC).", "optB88-vdW single point on a slab in our DFT code, with a search for lower electronic states, 2 runs (84 to 90 atoms): 67 to 81 s each on 16 vCPUs (AMD EPYC, Intel Xeon).", "RPBE single point on a slab in our DFT code, with a search for lower electronic states, 2 runs (84 to 90 atoms): 81 to 168 s each on 16 vCPUs (AMD EPYC, Intel Xeon).", "searches for saddles and their ends with a learned potential, and not DFT (90 atoms): 23 s on one shared H100.", "rev-vdW-DF2 force constants of an adsorbate by finite differences in our DFT code (90 atoms): 780 s on 16 vCPUs (AMD EPYC)."]}